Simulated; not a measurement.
{"formula": "Ta3B4", "space_group": "Immm", "property": "Bader charges", "method": {"name": "r²SCAN, with Bader's analysis of the density", "program": "our DFT code", "known_error": "In our tests on over 100 crystals, our DFT code's and VASP's mean charges of an element differed by 0.01 e in the median, and by about 0.3 e at most, in perchlorates, where our DFT code's match a calculation with all the electrons."}, "notes": ["Sites are numbered by element in the order of the structure's list, and are given only where an element's atoms differ by 0.05 e or more.", "A Bader charge is not an oxidation state: in a salt it's usually smaller, and in an alloy it also counts how the atoms share the space.", "Our own script averages the atoms' charges, and gives any maximum of the density on a bond between two like atoms of a non-metal or metalloid to those atoms.", "Electrons between the atoms, as in an electride, count as an atom's unless the density has a maximum there.", "The values leave out spin–orbit coupling."], "values": {"mean_charges_e": {"Ta": 1.28, "B": -0.96}, "charges_of_unlike_sites_e": {"Ta1": 1.55, "Ta2": 1.15, "B1": -0.88, "B2": -1.05}, "mean_basin_volumes_Å3": {"Ta": 12.3, "B": 8.8}}, "structure": {"cell": {"a": 3.134, "b": 3.288, "c": 13.997}, "sites": [["Ta", "2a", 0, 0, 0], ["Ta", "4j", 0.5, 0, 0.1851], ["B", "4i", 0, 0, 0.4359], ["B", "4j", 0.5, 0, 0.3663]], "relaxed_in": "r²SCAN", "starting_structure": "a measured one from the Crystallography Open Database"}, "ground_state": {"method": "r²SCAN", "program": "our DFT code", "energy_above_hull_meV_per_atom": 0, "magnetic_order": "none"}, "run_times": {"this_property": ["Our DFT code, r²SCAN single point with Bader charges (7 atoms, 1,296 k-points): 15 s on 4 vCPUs (AMD EPYC)."]}}